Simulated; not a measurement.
{"formula": "MnPdAu2", "space_group": "I-4m2", "property": "Bader charges", "method": {"name": "r²SCAN, with Bader's analysis of the density", "program": "our DFT code", "known_error": "In our tests on over 100 crystals, our DFT code's and VASP's mean charges of an element differed by 0.01 e in the median, and by about 0.3 e at most, in perchlorates, where our DFT code's match a calculation with all the electrons."}, "notes": ["A Bader charge is not an oxidation state: in a salt it's usually smaller, and in an alloy it also counts how the atoms share the space.", "Our own script averages the atoms' charges, and gives any maximum of the density on a bond between two like atoms of a non-metal or metalloid to those atoms.", "Electrons between the atoms, as in an electride, count as an atom's unless the density has a maximum there.", "The values leave out spin–orbit coupling.", "The remaining notes are on the crystal's structure and ground state.", "r²SCAN can give a metal moments that are too large, or that the real one lacks, and can choose the wrong order."], "caution": "The crystal's structure or ground state is in some doubt; see the notes after the results.", "structure": {"cell": {"a": 4.01, "c": 8.043}, "sites": [["Mn", "2a", 0, 0, 0], ["Pd", "2c", 0, 0.5, 0.25], ["Au", "2b", 0, 0, 0.5], ["Au", "2d", 0, 0.5, 0.75]], "relaxed_in": "r²SCAN", "starting_structure": "a calculated one from the Open Quantum Materials Database"}, "values": {"mean_charges_e": {"Mn": 1.05, "Pd": -0.21, "Au": -0.42}, "mean_basin_volumes_Å3": {"Mn": 11.0, "Pd": 16.3, "Au": 18.7}}, "ground_state": {"method": "r²SCAN", "program": "our DFT code", "energy_above_hull_meV_per_atom": 0, "magnetic_order": "ferromagnetic", "kind_of_order_is_decided_in_this_method": false}, "notes_on_the_results": {"notes": ["The remaining notes are on the crystal's structure and ground state.", "The magnetic order is undecided, since the lowest states are too close to rank with confidence."]}, "run_times": {"this_property": ["Our DFT code, r²SCAN single point with Bader charges (4 atoms, 3,456 k-points, spin-polarised): 2.1 min on 4 vCPUs (AMD EPYC)."]}}